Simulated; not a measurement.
{"formula": "Ag2CdSnTe3S", "space_group": "Cm", "property": "Bader charges", "method": {"name": "r²SCAN+rVV10, with Bader's analysis of the density", "program": "our DFT code", "known_error": "In our tests on over 100 crystals, our DFT code's and VASP's mean charges of an element differed by 0.01 e in the median, and by about 0.3 e at most, in perchlorates, where our DFT code's match a calculation with all the electrons."}, "notes": ["A Bader charge is not an oxidation state: in a salt it's usually smaller, and in an alloy it also counts how the atoms share the space.", "Our own script averages the atoms' charges, and gives any maximum of the density on a bond between two like atoms of a non-metal or metalloid to those atoms.", "The values leave out spin–orbit coupling.", "The remaining notes are on the crystal's structure and ground state.", "The ground state's two gaps alone don't show whether spin–orbit coupling has inverted the bands.", "r²SCAN+rVV10 puts Cu's and Ag's filled d levels too high, so such a compound's gap is typically 0.6 to 1.1 eV too narrow, and can close."], "values": {"mean_charges_e": {"Ag": 0.22, "Cd": 0.69, "Sn": 1.0, "Te": -0.43, "S": -0.84}, "mean_basin_volumes_Å3": {"Ag": 24.4, "Cd": 23.7, "Sn": 24.5, "Te": 40.2, "S": 28.1}}, "structure": {"cell": {"a": 8.718, "b": 8.917, "c": 7.639, "beta": 124.2}, "sites": [["Ag", "4b", 0, 0.2223, 0], ["Cd", "2a", 0.4844, 0, 0.4593], ["Sn", "2a", 0.0101, 0, 0.4706], ["Te", "2a", 0.6242, 0, 0.2003], ["Te", "4b", 0.12, 0.2478, 0.7318], ["S", "2a", 0.1255, 0, 0.2416]], "relaxed_in": "r²SCAN+rVV10", "starting_structure": "a calculated one from the Open Quantum Materials Database"}, "ground_state": {"method": "r²SCAN+rVV10", "program": "our DFT code", "energy_above_hull_meV_per_atom": 53, "magnetic_order": "none"}, "run_times": {"this_property": ["Our DFT code, r²SCAN+rVV10 single point with Bader charges (8 atoms, 144 k-points): 38 s on 4 vCPUs (Intel Xeon)."]}}